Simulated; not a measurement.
{"formula": "NaAgMg2Br6", "space_group": "C2/c", "property": "orbital make-up of the electronic states", "method": {"name": "r²SCAN+rVV10, with Löwdin's projections of the states", "program": "our DFT code", "known_error": "In our tests on 61 crystals, our DFT code and VASP agreed within 0.05 eV on a centre and 1 point on a share nine times in ten, but another choice of orbitals often changes a share by 10 to 60% of itself, and typically moves a centre by 0.1 eV, or by 0.3 for an early metal's d and 0.7 for a metal's p."}, "notes": ["Our DFT code projects the states on free atoms' orbitals, made orthogonal by Löwdin's method, and our own script averages over energy, so counts and shares are approximate.", "A shell's centre is the mean energy of the middle 80% of its filled states, over all its element's atoms, and its marks are the means around their 10% and 90% points. Its count includes its share of the bonds, so a formally empty shell has one too.", "Energies are from the valence-band top, and states are counted down to −12 eV, or −17 for Br 4p. A shell may have gaps between its marks, so its centre is a mean and needn't be a level. Weight in a distant band can pull a mark far out, and the centre too.", "The shares of the highest filled and the lowest empty state are means over any states that are degenerate with them. Those within 0.3 eV can differ, since a flatter band nearby can outweigh that state.", "These states are calculated without spin–orbit coupling, which would split Br 4p.", "The remaining notes are on the crystal's structure and ground state.", "r²SCAN+rVV10 puts Cu's and Ag's filled d levels too high, so such a compound's gap is typically 1 to 2 eV too narrow, and can close."], "caution": "Some of these results are doubtful; see the notes after them.", "values": {"filled_shells": {"Ag 4d": {"electrons_per_atom": 9.9, "centre_eV": -1.8, "lower_mark_eV": -3.1, "upper_mark_eV": -0.3}, "Br 4p": {"electrons_per_atom": 5.7, "centre_eV": -2.34, "lower_mark_eV": -3.7, "upper_mark_eV": -1.0}}, "shares_within_0.3_eV_of_the_valence_band_top_percent": {"Br 4p": 57, "Ag 4d": 41, "the rest": 2}, "shares_within_0.3_eV_of_the_conduction_band_bottom_percent": {"Br 4p": 6, "the rest": 94}, "shares_of_the_highest_filled_state_percent": {"Br 4p": 60, "Ag 4d": 38, "the rest": 1}, "shares_of_the_lowest_empty_state_percent": {"Br 4p": 3, "the rest": 97}}, "structure": {"cell": {"a": 13.511, "b": 12.313, "c": 7.137, "beta": 101.11}, "sites": [["Na", "4e", 0, 0.2418, 0.25], ["Ag", "4e", 0, 0.5993, 0.25], ["Mg", "8f", 0.1967, 0.0899, 0.7954], ["Br", "8f", 0.1165, 0.4197, 0.127], ["Br", "8f", 0.1309, 0.2546, 0.6204], ["Br", "8f", 0.1284, 0.0767, 0.1026]], "relaxed_in": "r²SCAN+rVV10", "starting_structure": "a calculated one from the Alexandria database"}, "ground_state": {"method": "r²SCAN+rVV10", "program": "our DFT code", "energy_above_hull_meV_per_atom": 77, "magnetic_order": "none"}, "notes_on_the_results": {"notes": ["The rest of the states lies in shells that aren't named, such as most elements' outer s, or in no orbital, as between the atoms. At the conduction-band bottom it is so large that the named shells are a poor description. Most metals' empty p shells aren't projected on, so their neighbours' counts and shares take in part of that weight."]}, "run_times": {"this_property": ["Our DFT code, r²SCAN+rVV10 single point with density of states (20 atoms, 36 k-points, 288-point k-mesh for the density of states): 64 s on 16 vCPUs (Intel Xeon)."]}}